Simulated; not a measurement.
{"formula": "LaNi3B", "space_group": "Imma", "property": "electric field gradients and quadrupole couplings", "method": {"name": "r²SCAN", "program": "our DFT code", "known_error": "In our tests on 74 crystals, 83 quadrupole couplings of various elements lay typically 10% from the measured ones, and within 25% four times in five, though small ones can be far off."}, "notes": ["The gradients are for atoms at rest. Vzz is the tensor's principal value of largest size. A coupling is the size of eQVzz/h, for the isotope's tabulated quadrupole moment Q (Stone, IAEA, INDC(NDS)-0833, 2021). A site's number counts its element's sites in the structure's order."], "caution": "Some of these results are doubtful; see the notes after them.", "values": {"sites": {"La": {"Vzz_1e21_V_per_m2": 4.97, "asymmetry": 0.73, "isotope": "139La", "quadrupole_coupling_size_MHz": 24.8, "highest_NQR_line_MHz": 5.0}, "Ni1": {"Vzz_1e21_V_per_m2": -6.57, "asymmetry": 0.01, "isotope": "61Ni", "quadrupole_coupling_size_MHz": 25.7, "highest_NQR_line_MHz": 12.9}, "Ni2": {"Vzz_1e21_V_per_m2": -4.69, "asymmetry": 0.69, "isotope": "61Ni", "quadrupole_coupling_size_MHz": 18.4, "highest_NQR_line_MHz": 9.9}, "B": {"Vzz_1e21_V_per_m2": -0.66, "asymmetry": 0.39, "Vzz_axis": "along b", "isotope": "11B", "quadrupole_coupling_size_MHz": 0.644, "highest_NQR_line_MHz": 0.33}}}, "structure": {"cell": {"a": 4.911, "b": 7.1, "c": 8.221}, "sites": [["La", "4e", 0, 0.25, 0.4257], ["Ni", "4a", 0, 0, 0], ["Ni", "8g", 0.25, 0.575, 0.25], ["B", "4e", 0, 0.25, 0.8691]], "relaxed_in": "r²SCAN", "starting_structure": "a calculated one from the Materials Project"}, "ground_state": {"method": "r²SCAN", "program": "our DFT code", "energy_above_hull_meV_per_atom": 0, "magnetic_order": "none"}, "notes_on_the_results": {"notes": ["By Löwdin's projections, B's p orbital along the axis of Vzz holds 1.05 electrons, and the two across it 0.92 each on average. These counts move charge from anions to cations, so they compare only between sites with like neighbours, and to about 0.03 electron. In our tests an imbalance of under 0.2 electron followed the gradient poorly.", "The gradient at Ni1 and Ni2 is less sure than the known error says. In our repeats of gradients over 0.3 × 10²¹ V/m² that passed our other checks, our DFT code's and VASP's sizes differed by over a quarter at 17 of 48 sites of Ni and 12 of 44 of Ir, against 4% of all others.", "At La, Ni1 and Ni2, a coarser mesh of k-points may change the gradient by up to a quarter, or by 0.04 × 10²¹ V/m² where it is small."]}, "run_times": {"this_property": ["Our DFT code, r²SCAN single point with electric field gradients, 2 runs (10 atoms): 17 s (1,440 k-points) and 22 s (2,880 k-points) on 16 vCPUs (AMD EPYC).", "Our DFT code, r²SCAN single point (10 atoms, 600 k-points): 37 s on 4 vCPUs (AMD EPYC).", "Together these used 13 vCPU-minutes."]}}